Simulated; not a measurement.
{"material": "NiBi₂", "family": "compounds of solder joints and wire bonds", "design": {"compound": "NiBi2", "pad": "Ni", "solder": "Bi"}, "formula": "NiBi2", "started_from": "a measured structure of the plain compound (Clarke et al., Chemistry of Materials, 2019; Crystallography Open Database 4003075)", "space_group_of_that_start": "C2/m", "method": "r²SCAN, at 0 K, with the cell and atoms relaxed and without spin–orbit coupling", "check_against_measurements": {"summary": "For plain compounds the change of volume passed its check against diffraction, where differences between two missed by 1.6 percentage points (root mean square, 106 crystals), or 2.1 for those of Fe and Co (19). Differences in the heat missed calorimetry's by 11 kJ for each mole of atoms on 44 crystals, and by 9 on 8 of Fe and Co. Young's modulus was compared with measurements on 15, one of them calculated in another structure, while Fe₃Al, tried later, gave no value. The energy above rivals is unchecked.", "properties": {"change of volume": {"bar": "met", "least_change_taken_as_resolved": "2.2 percentage points"}, "heat of reaction": {"bar": "missed, with an error in a change of 11 kJ for each mole of atoms, against a bar of 8 and 27 for predicting no change", "least_change_taken_as_resolved": "11.1 kJ/mol of atoms"}, "Young's modulus": {"bar": "missed, with an error in a ratio of a factor of 1.33, against a bar of 1.22 and 1.58 for predicting no change", "least_change_taken_as_resolved": "34%"}}}, "warnings": "The compound is in the lowest of the ordered structures that were tried, which isn't always the one that is known, and it may form only when hot or under pressure. Most measured compounds of Cu, Ni, Fe and Co give out more heat than is calculated, so a positive heat needn't mean that one doesn't form. The rivals are the elements and a list of binary compounds, calculated in the same way, with no solid solutions or ternary compounds. Phonons aren't tested.", "volume_change_on_forming_from_the_solid_elements_percent": -14.09, "heat_of_formation_kJ_per_mole_of_atoms": 2.04, "energy_above_its_rivals_kJ_per_mole_of_atoms": 2.04, "rivals_lowest_mixture_by_shares_of_the_atoms": {"Ni": 0.333, "Bi": 0.667}, "largest_move_of_an_atom_on_relaxing_angstrom": 0.1, "largest_strain_of_the_cells_shape_percent": 1.2, "passes_the_test_of_stability": true, "test_of_stability": "On relaxing, no atom moves by over 0.6 Å and the cell's shape strains by at most 12%. The crystal also lies at most 5 kJ for each mole of atoms above its rivals, or, if the compound without additives already lies above its own rivals, at most 5 kJ more than that.", "volume_cubic_angstrom_per_atom": 24.12, "density_g_per_cm3": 10.938, "structure_before_relaxing": {"cell_angstrom": [[6.4025, -2.0205, 0.0], [6.4025, 2.0205, 0.0], [-1.0508, 0.0, 5.4109]], "symbols": ["Ni", "Ni", "Bi", "Bi", "Bi", "Bi"], "fractional_positions": [[0.2312, 0.2312, 0.3483], [0.7688, 0.7688, 0.6517], [0.1593, 0.1593, 0.82], [0.8407, 0.8407, 0.18], [0.4172, 0.4172, 0.6981], [0.5828, 0.5828, 0.3019]]}, "structure_after_relaxing": {"cell_angstrom": [[6.5168, -2.0305, 0.0545], [6.5168, 2.0305, 0.0545], [-1.0233, 0.0, 5.4599]], "symbols": ["Ni", "Ni", "Bi", "Bi", "Bi", "Bi"], "fractional_positions": [[0.23088, 0.23088, 0.35062], [0.76912, 0.76912, 0.64938], [0.16307, 0.16307, 0.81953], [0.83693, 0.83693, 0.18047], [0.4098, 0.4098, 0.68924], [0.59021, 0.59021, 0.31076]]}, "hill_moduli_GPa": {"young": 49.9, "bulk": 43.3, "shear": 19.1}, "elastic_constants_in_the_relaxed_structures_axes_GPa": [[65.1, 22.5, 23.7, 0.0, -3.9, 0.0], [22.5, 101.4, 38.2, 0.0, -1.3, 0.0], [23.7, 38.2, 71.9, -0.0, -6.2, 0.0], [0.0, 0.0, -0.0, 27.2, 0.0, -5.4], [-3.9, -1.3, -6.2, 0.0, 11.6, -0.0], [0.0, 0.0, 0.0, -5.4, -0.0, 14.4]], "elasticity": "Voigt order xx, yy, zz, yz, xz, xy, with engineering shears, from stresses under strains of about 1% with the atoms relaxed. The moduli are Hill's means for random grains.", "run_times": ["r²SCAN relaxation of the cell (6 atoms): 935 s on 4 vCPUs (Intel Xeon).", "r²SCAN relaxation of the cell (6 atoms): 183 s on 16 vCPUs (Intel Xeon).", "r²SCAN relaxation in a strained cell, 10 runs (6 atoms): 101 to 369 s each on 16 vCPUs (AMD EPYC, Intel Xeon).", "r²SCAN bands in the DFT code (6 atoms): 70 s on 16 vCPUs (Intel Xeon)."]}